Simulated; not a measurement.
{"reaction": "BH2(vinyl) → BH2 + vinyl", "what": "Loss of vinyl from vinylborane as a radical, in the gas", "ligands": {"vinyl": "vinyl"}, "about": "Each species is calculated as one uncharged molecule in vacuum, in its lowest form found, whatever its form in a real solid, liquid or vapour. Molecules are chosen to fill series, and some have never been made.", "series": ["Loss of vinyl from MH2(vinyl) as a radical, in the gas", "Loss of X from BH2X as a radical, in the gas", "Loss of vinyl from B(vinyl)Z2 as a radical, in the gas"], "method": {"program": "The DFT code, in Gaussian basis sets, with all electrons and scalar relativity (X2C).", "structures": "Shapes, conformers and spins were searched with the learned potential OrbMol-v2. The lowest few of each spin were then relaxed in PBE0-D3(BJ), which also gave the harmonic vibrations. That used x2c-TZVPPall on C and H, and the energies' basis on other atoms.", "energies": "Single points on those structures, each with a search for lower electronic states, in x2c-TZVPPall (quadruple zeta from K on) with added diffuse functions, and with no counterpoise correction. Open shells are unrestricted, and so is a singlet where that lowers it. Each species has the spin that is lowest in ωB97M-V, which is the main method. ωB97M(2) is a double hybrid.", "CCSD(T)": "On restricted Hartree–Fock orbitals, in x2c-TZVPPall, plus MP2's change on going to x2c-QZVPPall with added diffuse functions. Hf to Hg instead have cc-pwCVTZ-PP and cc-pwCVQZ-PP, with core potentials. The valence is correlated, with any shells just under it, and the rest is frozen. It isn't extrapolated to a complete basis.", "thermal_terms": "An ideal gas at 1 bar, of rigid rotors with PBE0-D3(BJ)'s unscaled harmonic vibrations. The entropy of modes under about 100 cm⁻¹ is damped by Grimme's formula. Only one conformer counts, so entropies and free energies of floppy molecules are rough. All the methods share these terms, and the spin–orbit shift.", "charges_and_bond_orders": "Intrinsic charges and spin populations come from the DFT code's own form of intrinsic atomic orbitals, and bond orders are Wiberg–Mayer indices in similar orbitals.", "spin_orbit_coupling": "Only degenerate radicals' first-order lowering is counted, from their PBE0 orbitals, or for a free atom from the DFT code's built-in PBE atom."}, "check_against_measurements": "This reaction counts as unchecked, as the check had too few cases like it. On 36 measured main-group bond enthalpies (nearly all to H, halogens or alkyls, and none of them to Ga or In), ωB97M-V is off by a mean of 10 kJ/mol (3.1%), and passes the marks that were set beforehand.", "check_of_the_search": "Of 139 random reactions that were searched again, with 2.5 times the effort and other random starts, 0 of 263 species and 2 of 32 saddles came out over 4 kJ/mol lower. The largest fall in a barrier was 41 kJ/mol (13%). The reaction enthalpies moved by a mean of 0.1 kJ/mol (0.04%). That leaves out 1 whose repeat hadn't ended.", "products_less_reactants": {"enthalpy_at_298_K_kJ_per_mol": {"ωB97M-V": 497.0, "PBE0-D3(BJ)": 481.8, "r²SCAN-D4": 461.4, "ωB97M(2)": 496.2, "CCSD(T)": 485.5}, "agreement": "The 5 values agree on its sign. They span 36 kJ/mol, or 7% of ωB97M-V's.", "its_parts_kJ_per_mol": {"ωB97M-V electronic energy": 520.6, "spin–orbit shift": 0.0, "PBE0-D3(BJ) zero-point energy": -30.7, "heating to 298 K": 7.2}, "PBE0-D3(BJ)_entropy_at_298_K_J_per_mol_K": 163, "ωB97M-V_Gibbs_energy_at_1_bar_kJ_per_mol": {"298 K": 449, "500 K": 415, "700 K": 381}, "D3(BJ)_dispersion's_part_of_PBE0's_value_kJ_per_mol": 4.2}, "the_broken_bond_in_PBE0-D3(BJ)": {"ligand": "vinyl", "distances_Å": {"B–C": 1.534}, "bond_order": 1.11, "relaxed_force_constant_N_per_m": 435, "ligand's_intrinsic_charge_e": -0.05, "ligand's_Bader_charge_e": -0.66, "electronic_energy_to_part_the_unrelaxed_fragments_kJ_per_mol": 530, "their_relaxation_afterwards_kJ_per_mol": {"the rest": -4, "the ligand": -22}}, "ceilings_on_the_rate": {"method": "A rough ceiling, as no path was searched: the equilibrium constant, times the rate at which the two products would rejoin if every collision of hard spheres 5 Å across did so, and at most kT/h. A barrier to rejoining, a change of spin or the need to line up makes the real rate lower, perhaps by powers of ten. It's the forward rate alone, in the high-pressure limit, so a small molecule at a reactor's pressure can be far slower, and a surface far faster. The rates aren't checked against measurements, and an error of 10 kJ/mol changes one 8-fold at 300 °C. The methods share their entropies, whose error can be tenfold too, and isn't in the spread.", "200 °C": {"log10_of_the_rate_per_s": {"ωB97M-V": -36.2, "PBE0-D3(BJ)": -34.5, "r²SCAN-D4": -32.3, "ωB97M(2)": -36.1, "CCSD(T)": -34.9}, "spread_across_methods_in_powers_of_ten": 3.9, "in_ωB97M-V": {"set_by": "the products' parting", "ΔH_kJ_per_mol": 499, "log10_of_the_prefactor_of_exp(−ΔH/RT)_per_s": 18.9}}, "300 °C": {"log10_of_the_rate_per_s": {"ωB97M-V": -26.6, "PBE0-D3(BJ)": -25.2, "r²SCAN-D4": -23.4, "ωB97M(2)": -26.6, "CCSD(T)": -25.6}, "spread_across_methods_in_powers_of_ten": 3.2, "in_ωB97M-V": {"set_by": "the products' parting", "ΔH_kJ_per_mol": 499, "log10_of_the_prefactor_of_exp(−ΔH/RT)_per_s": 18.8}}, "400 °C": {"log10_of_the_rate_per_s": {"ωB97M-V": -19.9, "PBE0-D3(BJ)": -18.7, "r²SCAN-D4": -17.1, "ωB97M(2)": -19.8, "CCSD(T)": -19.0}, "spread_across_methods_in_powers_of_ten": 2.8, "in_ωB97M-V": {"set_by": "the products' parting", "ΔH_kJ_per_mol": 499, "log10_of_the_prefactor_of_exp(−ΔH/RT)_per_s": 18.8}}}, "species": [{"species": "BH2(vinyl)", "name": "vinylborane", "formula": "C2H5B", "spin": "singlet", "starts_relaxed": {"by the learned potential": 32, "by DFT, until clearly higher": 3}, "in_PBE0-D3(BJ)": {"bonds_to_the_centre": [{"ligand": "H", "count": 2, "distances_Å": {"B–H": 1.198}, "bond_order": 0.98, "relaxed_force_constant_N_per_m": 368, "ligand's_intrinsic_charge_e": 0.01}, {"ligand": "vinyl", "count": 1, "distances_Å": {"B–C": 1.534}, "bond_order": 1.11, "relaxed_force_constant_N_per_m": 435, "ligand's_intrinsic_charge_e": -0.05}], "angles_degrees": {"C–B–H": [119, 122], "H–B–H": [119]}, "centre's_charge_e": {"intrinsic": 0.01, "Bader": 1.94}, "dipole_moment_D": 1.33, "highest_filled_level_eV": -8.51, "orbital_gap_eV": 6.41, "zero_point_energy_kJ_per_mol": 164.7, "entropy_at_298_K_J_per_mol_K": 265, "strongest_harmonic_infrared_bands_[cm⁻¹,km/mol]": [[1044, 48], [1449, 57], [1661, 53], [2572, 122], [2653, 141]], "atoms_Å": "B 0.000 0.000 0.000; H 0.127 0.620 1.017; H -1.068 -0.034 -0.536; C 2.403 -0.672 0.053; C 1.221 -0.730 -0.573; H 2.512 -0.107 0.974; H 3.294 -1.172 -0.317; H 1.163 -1.308 -1.493"}}, {"species": "BH2", "name": "boron dihydride", "formula": "H2B", "spin": "doublet", "⟨S²⟩_in_ωB97M-V": 0.751, "starts_relaxed": {"by the learned potential": 8, "by DFT, until clearly higher": 3}, "in_PBE0-D3(BJ)": {"bonds_to_the_centre": [{"ligand": "H", "count": 2, "distances_Å": {"B–H": 1.191}, "bond_order": 1.0, "relaxed_force_constant_N_per_m": 385, "ligand's_intrinsic_charge_e": 0.03}], "angles_degrees": {"H–B–H": [129]}, "centre's_charge_e": {"intrinsic": -0.07, "Bader": 1.27}, "centre's_intrinsic_spin_population": 1.02, "dipole_moment_D": 0.5, "highest_filled_level_eV": -6.16, "orbital_gap_eV": 3.82, "zero_point_energy_kJ_per_mol": 37.8, "entropy_at_298_K_J_per_mol_K": 194, "strongest_harmonic_infrared_bands_[cm⁻¹,km/mol]": [[978, 8], [2583, 14], [2755, 93]], "atoms_Å": "B 0.000 0.000 0.000; H -1.164 -0.142 0.206; H 0.718 -0.601 -0.736"}}, {"species": "vinyl", "name": "vinyl radical", "formula": "C2H3", "smiles": "[CH]=C", "spin": "doublet", "⟨S²⟩_in_ωB97M-V": 0.762}], "run_times": ["search over shapes, conformers and spins, with the learned potential OrbMol-v2, 3 runs (3 to 8 atoms): 11 to 26 s each on 4 vCPUs (AMD EPYC).", "PBE0-D3(BJ) relaxations and vibrations, in the DFT code, 3 runs (3 to 8 atoms): 19 to 32 s each on 4 vCPUs (AMD EPYC).", "single points in four functionals, with PBE0's charges and bond orders, in the DFT code, 3 runs (3 to 8 atoms): 16 to 25 s each on 4 vCPUs (AMD EPYC).", "CCSD(T) in a triple-zeta basis, and MP2 in a quadruple-zeta one, in the DFT code (8 atoms): 13 s on 8 vCPUs (AMD EPYC).", "CCSD(T) in a triple-zeta basis, and MP2 in a quadruple-zeta one, in the DFT code, 2 runs (3 to 5 atoms): 8 s each on 4 vCPUs (AMD EPYC).", "PBE0-D3(BJ) single points of the two unrelaxed fragments, in the DFT code (3 atoms): 7 s on 4 vCPUs (AMD EPYC)."]}